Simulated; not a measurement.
{"formula": "Ca2Nb3O8", "space_group": "C2/m", "property": "lattice thermal conductivity", "of": {"temperature_K": 300}, "method": {"name": "harmonic phonons by finite displacements in r²SCAN", "program": "Our DFT code for the forces and phonopy 4.13 for the interpolation, with our own scripts for the force constants and sums", "known_error": "In our tests of r²SCAN, 11 of 136 crystals with a measured structure had an imaginary mode, and in 7 crystals whose lowest mode was at 20i to 73i cm⁻¹, VASP's lay within 9 cm⁻¹ of it."}, "notes": ["Its magnetic state has less symmetry than its space group, as has any distortion that comes with it, which can split modes, and where it makes two kinds of one named point, the softer is listed.", "r²SCAN can invent an imaginary mode in a magnetic metal: in our test it gave a stable ferromagnet (hcp Co) a large one, in two programs.", "The k-points can move a metal's low modes far: in our tests a denser mesh raised one by half in one metal, and made a large imaginary one real in another.", "The spectrum is that of this magnetic state, and weak moments that the real metal lacks could hide an instability.", "Wavevectors q are in the reciprocal axes of the conventional cell.", "The remaining notes are on the crystal's structure and ground state.", "r²SCAN can choose the wrong magnetic order, or give one to a crystal that really has none."], "caution": "Some of these results are doubtful; see the notes after them.", "values": {"conductivity_W_per_m_K": null}, "structure": {"cell": {"a": 11.697, "b": 6.112, "c": 5.213, "beta": 111.8}, "sites": [["Ca", "4i", 0.268, 0, 0.8267], ["Nb", "2a", 0, 0, 0], ["Nb", "4h", 0, 0.2837, 0.5], ["O", "4i", 0.0976, 0, 0.4156], ["O", "4i", 0.3826, 0, 0.5625], ["O", "8j", 0.1077, 0.2241, 0.8982]], "relaxed_in": "r²SCAN", "starting_structure": "a calculated one from the Open Quantum Materials Database"}, "ground_state": {"method": "r²SCAN", "program": "our DFT code", "energy_above_hull_meV_per_atom": 103, "magnetic_order": "antiferromagnetic"}, "notes_on_the_results": {"notes": ["No conductivity was calculated, since the Boltzmann equation needs every phonon to be real.", "With so small a gap the electrons are smeared by 0.15 eV, as a metal's are, which can put some of them across it.", "There are imaginary modes at 6 of the 8 wavevectors that were calculated. The lowest calculated mode is 141i cm⁻¹ at q = (1/2, 1/2, 0). It has 60% of its kinetic energy on Nb and 40% on O. O moves furthest. So the crystal, as calculated, would distort at 0 K, unless zero-point motion prevents it. Heat can make such a structure stable, which harmonic phonons can't show.", "The remaining notes are on the crystal's structure and ground state.", "Without a U, the gap in r²SCAN of a compound with moments on an open d shell can be several times too narrow."]}, "run_times": {"this_property": ["Our DFT code, r²SCAN single point, 190 runs (spin-polarised): from 59 s (26 atoms, 144 k-points) to 8.5 min (52 atoms, 72 k-points) on 16 vCPUs (AMD EPYC), summing to 8.7 h.", "phonopy, phonon spectrum and thermal properties from given force constants (13 atoms): 3 s on 4 vCPUs (AMD EPYC).", "phonopy, phonon density of states from given force constants (13 atoms): 3 s on 4 vCPUs (AMD EPYC).", "Together these used 139 vCPU-hours."]}}